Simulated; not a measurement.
{"formula": "Ti3Pd2Pt", "space_group": "P4/mmm", "property": "a calculation that gave no result", "of": {"calculation": "magnetocrystalline anisotropy", "settings": {"functional": "r2SCAN", "self-consistent": false}}, "method": {"name": "magnetocrystalline anisotropy, for the crystal as relaxed in r²SCAN", "program": "dft"}, "notes": ["The remaining notes are on the crystal's structure and ground state.", "r²SCAN can give a metal moments that are too large, or that the real one lacks, and can choose the wrong order."], "caution": "The crystal's structure or ground state is in some doubt; see the notes after the results.", "structure": {"cell": {"a": 2.826, "c": 11.581}, "sites": [["Ti", "1a", 0, 0, 0], ["Ti", "2g", 0, 0, 0.3343], ["Pd", "2h", 0.5, 0.5, 0.1659], ["Pt", "1d", 0.5, 0.5, 0.5]], "relaxed_in": "r²SCAN", "starting_structure": "a calculated one from the Alexandria database"}, "ground_state": {"method": "r²SCAN", "program": "dft", "energy_above_hull_meV_per_atom": 37, "magnetic_order": "antiferromagnetic", "kind_of_order_is_decided_in_this_method": false}, "notes_on_the_results": {"notes": ["The anisotropy is not settled, since the spins' response to spin–orbit coupling could not be solved.", "The remaining notes are on the crystal's structure and ground state.", "The magnetic order is undecided, since the lowest states are too close to rank with confidence."]}, "run_times": {"this_calculation": ["r²SCAN single point with force-theorem magnetic anisotropy, stopped by an error (12 atoms, 196 k-points, spin-polarised): 39 s on 16 vCPUs (Intel Xeon)."]}}